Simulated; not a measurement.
{"material": "Fm-3m ScSb(100) on Pnma Co₂Si(001)", "family": "joints between two conductors", "design": {"substrate": "Co2Si", "film": "ScSb", "fit": 1}, "method": "One abrupt interface between two stoichiometric slabs in vacuum, at 0 K, with the film strained to the substrate. Indices are on the axes of each space group's standard setting. Each crystal was relaxed beforehand in r²SCAN+rVV10 in VASP. The learned potential PET-MAD ranked its faces and endings, and with D3 chose the arrangement, and but for magnetic metals and some other magnets set the film's thinning and inner displacements and each slab's far face, which DFT holds as they are. r²SCAN+rVV10 in our DFT code (PAW, 480 eV, dipole correction) relaxed up to 6 Å on each side of the interface, and the same atoms of each slab alone, for up to three pairs of endings. The values are those of the pair with the highest work of separation less the cost of its two cuts, which is the potential's less what the bare slabs gain in DFT.", "check_against_measurements": {"summary": "The works were compared with published values for 30 pairs. The 6 pairs of solid elements, whose values rest on estimated surface energies, were 0.27 J/m² off (root mean square), but the 24 of a metal on a carbide, nitride or boride, mostly measured as liquid drops and then raised by 28% (the median by which the solid metals' calculated surface energies exceed their liquids' measured surface tensions), were 1.3 J/m² too high on average, and their differences hardly beat predicting none (1.15 against 1.26 J/m²). The work functions of 41 faces, nearly all of elements, were 0.31 eV off, and 0.11 eV too low on average. Works between other compounds, and the distance, are unchecked. About a fifth of the library was added after this comparison: most of its magnets, ordered alloys and semimetals, every crystal of over 24 atoms, and those with Pr, Nd or a noble gas.", "properties": {"work of separation": {"bar": "missed, with an error in a change of 1.18 J/m², against a bar of 0.45 and 1.44 for predicting no change", "least_change_taken_as_resolved": "1.45 J/m²"}, "contact potential": {"bar": "missed, with an error in a change of 0.41 eV, against a bar of 0.30 and 0.82 for predicting no change", "least_change_taken_as_resolved": "0.45 eV"}}}, "warnings": ["Nothing tests whether the two crystals would react, or whether this interface could be grown. Other faces, endings or oxygen contents can give very different values."], "substrate": {"formula": "Co2Si", "space_group": "Pnma", "lattice_lengths_A": [4.798, 3.659, 6.982], "face": "(001)", "cells_in_the_ending": 1, "outer_planes_before_relaxing": "CoSi, Co at 1.1 Å, Co at 1.5 Å, CoSi at 2.4 Å", "bare_work_function_eV": 4.78}, "film": {"formula": "ScSb", "space_group": "Fm-3m", "lattice_lengths_A": [5.872, 5.872, 5.872], "face": "(100)", "cells_in_the_ending": 1, "outer_planes_before_relaxing": "ScSb, ScSb at 2.9 Å", "note": "The lattice lengths are the unstrained crystal's, and the bare levels the strained film's.", "bare_work_function_eV": 4.27}, "fit": "7 cells of ScSb(100) on 7 of Co₂Si(001), with [001] along [1-10], in 122.9 Å² and 224 atoms; the film is strained by +3.1% and −1.2% in the plane and −0.1% along its normal", "values": {"work_of_separation_J_per_m2": 2.15, "shortest_distance_across_A": 2.46, "contact_potential_eV": -0.51}, "standard_errors": {}, "definitions": {"work_of_separation_J_per_m2": "The energy to part the interface into two relaxed slabs, with the film still strained.", "shortest_distance_across_A": "The shortest distance between an atom of the substrate and one of the film.", "contact_potential_eV": "The film's work function less the substrate's, on the bare faces that join."}, "search": ["the learned potential PET-MAD, with D3's dispersion, relaxed 32 placings, and has a work of separation of 2.46 J/m² for this one", "Co₂Si ends, before relaxing and in one cell of its face, in CoSi, Co at 1.1 Å, Co at 1.5 Å, CoSi at 2.4 Å", "ScSb ends, before relaxing and in one cell of its face, in ScSb, ScSb at 2.9 Å"], "other_endings": [], "bonding": "shortest distance across 2.46 Å (Sb–Co, the film's atom first); contacts within 1.17 times their covalent radii and 0.7 Å of both atoms' shortest: Sb–Co 10.6 per nm² at 2.46–3.05 Å, Sc–Co 10.6 per nm² at 2.52–3.11 Å, Sb–Si 2.4 per nm² at 2.61–2.67 Å, Sc–Si 5.7 per nm² at 2.63–3.17 Å", "structure": {"cell_A": [[3.659, 4.798, 0.0], [-14.637, 14.393, 0.0], [0.0, 0.0, 38.4]], "symbols": "Co Si Co Co Si Co Co Si Co Co Si Co Co Si Co Co Si Co Co Si Co Co Si Co Co Si Co Co Si Co Co Si Co Co Si Co Co Si Co Co Si Co Co Si Co Co Si Co Co Si Co Co Si Co Co Si Co Co Si Co Co Si Co Co Si Co Co Si Co Co Si Co Co Si Co Co Si Co Co Si Co Co Si Co Co Si Co Co Si Co Co Si Co Co Si Co Co Si Co Co Si Co Co Si Co Co Si Co Co Si Co Co Si Co Co Si Co Co Si Co Co Si Co Co Si Co Co Si Co Co Si Co Co Si Co Co Si Co Co Si Co Co Si Co Co Si Co Co Si Co Co Si Co Co Si Co Co Si Co Co Si Co Co Si Co Co Si Co Sc Sb Sc Sb Sc Sb Sc Sb Sc Sb Sc Sb Sc Sb Sc Sb Sc Sb Sc Sb Sc Sb Sc Sb Sc Sb Sc Sb Sc Sb Sc Sb Sc Sb Sc Sb Sc Sb Sc Sb Sc Sb Sc Sb Sc Sb Sc Sb Sc Sb Sc Sb Sc Sb Sc Sb", "substrate_atoms": 168, "positions_from_the_learned_potential_A": [[-10.06, 15.8, 7.35], [-10.07, 18.12, 7.51], [-8.24, 14.58, 8.27], [-11.9, 12.21, 8.62], [-10.06, 15.9, 9.54], [-13.72, 13.57, 9.8], [-8.24, 15.2, 10.64], [-11.89, 12.92, 10.92], [-10.06, 16.61, 11.74], [-13.72, 14.21, 12.17], [-8.23, 15.35, 12.94], [-11.89, 12.82, 13.22], [-10.06, 15.97, 14.13], [-10.06, 18.24, 14.42], [-8.23, 14.58, 15.18], [-11.87, 12.19, 15.64], [-10.04, 15.89, 16.43], [-13.72, 13.58, 16.73], [-8.21, 15.22, 17.56], [-11.87, 12.96, 17.91], [-10.04, 16.64, 18.73], [-13.72, 14.21, 19.14], [-8.18, 15.56, 19.71], [-11.77, 13.01, 20.28], [-6.4, 11.0, 7.35], [-6.41, 13.33, 7.51], [-4.58, 9.78, 8.27], [-4.58, 12.21, 8.62], [-6.41, 11.1, 9.54], [-6.4, 13.57, 9.8], [-4.58, 10.41, 10.64], [-8.23, 8.12, 10.92], [-6.4, 11.82, 11.74], [-6.4, 14.21, 12.17], [-4.57, 10.55, 12.94], [-4.57, 12.82, 13.22], [-6.4, 11.17, 14.13], [-6.4, 13.44, 14.42], [-4.58, 9.79, 15.19], [-4.57, 12.19, 15.64], [-6.39, 11.08, 16.44], [-6.35, 13.6, 16.74], [-4.59, 10.43, 17.59], [-8.21, 8.14, 17.97], [-6.39, 11.83, 18.77], [-6.28, 14.27, 19.15], [-4.56, 10.51, 19.86], [-4.61, 12.84, 20.32], [-10.06, 11.0, 7.35], [-10.07, 13.33, 7.51], [-8.24, 9.78, 8.27], [-8.24, 12.21, 8.62], [-10.06, 11.1, 9.54], [-10.06, 13.57, 9.8], [-8.24, 10.41, 10.64], [-8.23, 12.92, 10.92], [-10.06, 11.82, 11.74], [-10.06, 14.21, 12.17], [-8.23, 10.55, 12.94], [-8.23, 12.82, 13.22], [-10.06, 11.17, 14.13], [-10.06, 13.44, 14.42], [-8.23, 9.78, 15.18], [-8.21, 12.18, 15.6], [-10.04, 11.08, 16.43], [-10.06, 13.61, 16.71], [-8.21, 10.44, 17.57], [-8.2, 12.9, 17.77], [-10.01, 11.86, 18.71], [-10.06, 14.27, 19.09], [-8.16, 10.79, 19.81], [-8.14, 13.14, 20.0], [-2.75, 6.2, 7.35], [-2.75, 8.53, 7.51], [-0.92, 4.98, 8.27], [-0.92, 7.41, 8.62], [-2.75, 6.3, 9.54], [-2.75, 8.77, 9.8], [-0.92, 5.61, 10.64], [-0.91, 8.12, 10.92], [-2.74, 7.02, 11.74], [-2.74, 9.42, 12.17], [-0.91, 5.75, 12.94], [-0.91, 8.02, 13.22], [-2.74, 6.37, 14.13], [-2.74, 8.64, 14.42], [-0.92, 4.97, 15.16], [-0.93, 7.37, 15.6], [-2.76, 6.24, 16.4], [-2.77, 8.78, 16.69], [-0.93, 5.57, 17.5], [-0.93, 8.1, 17.81], [-2.75, 6.95, 18.64], [-2.73, 9.37, 19.07], [-0.99, 5.75, 19.68], [-1.02, 7.99, 20.08], [-2.75, 11.0, 7.35], [-6.41, 8.53, 7.51], [-4.58, 4.98, 8.27], [-4.58, 7.41, 8.62], [-6.41, 6.3, 9.54], [-6.4, 8.77, 9.8], [-4.58, 5.61, 10.64], [-4.57, 8.12, 10.92], [-6.4, 7.02, 11.74], [-6.4, 9.42, 12.17], [-4.57, 5.75, 12.94], [-4.57, 8.02, 13.22], [-6.4, 6.37, 14.13], [-6.4, 8.64, 14.42], [-4.58, 4.97, 15.18], [-4.59, 7.38, 15.62], [-2.76, 11.08, 16.45], [-6.42, 8.79, 16.71], [-4.6, 5.61, 17.55], [-4.6, 8.11, 17.83], [-6.41, 6.98, 18.78], [-6.4, 9.39, 19.14], [-4.58, 5.74, 19.8], [-4.48, 8.06, 20.09], [0.91, 1.4, 7.35], [0.91, 3.73, 7.51], [-11.89, 14.58, 8.27], [-11.9, 17.01, 8.62], [0.91, 1.5, 9.54], [0.91, 3.97, 9.8], [-11.89, 15.2, 10.64], [-11.89, 17.72, 10.92], [0.92, 2.22, 11.74], [0.91, 4.62, 12.17], [-11.89, 15.35, 12.94], [-11.89, 17.62, 13.22], [0.91, 1.57, 14.13], [0.91, 3.84, 14.42], [-11.9, 14.58, 15.18], [-11.89, 16.98, 15.63], [0.91, 1.47, 16.42], [0.91, 3.95, 16.72], [-11.89, 15.24, 17.53], [-11.9, 17.73, 17.93], [0.89, 2.19, 18.73], [0.85, 4.55, 19.11], [-11.89, 15.49, 19.69], [-11.93, 17.72, 20.3], [0.91, 6.2, 7.35], [-2.75, 3.73, 7.51], [2.74, 4.98, 8.27], [-0.92, 2.61, 8.62], [0.91, 6.3, 9.54], [-2.75, 3.97, 9.8], [2.74, 5.61, 10.64], [-0.91, 3.32, 10.92], [0.92, 7.02, 11.74], [-2.74, 4.62, 12.17], [-0.91, 0.95, 12.94], [-0.91, 3.22, 13.22], [0.91, 6.37, 14.13], [-2.74, 3.84, 14.42], [2.74, 4.98, 15.17], [-0.92, 2.58, 15.62], [0.91, 6.24, 16.4], [-2.75, 3.95, 16.69], [2.74, 5.6, 17.52], [-0.94, 3.3, 17.92], [0.88, 6.94, 18.67], [-2.81, 4.54, 19.06], [-0.97, 0.99, 19.69], [-1.11, 3.2, 20.29], [-13.5, 13.47, 30.76], [-11.67, 15.87, 31.05], [-11.67, 15.87, 28.03], [-13.5, 13.47, 27.94], [-13.58, 13.37, 24.99], [-11.74, 15.78, 25.15], [-11.83, 15.63, 22.36], [-10.01, 18.01, 21.95], [0.61, 3.19, 30.76], [2.44, 5.59, 31.05], [2.44, 5.59, 28.03], [0.61, 3.19, 27.94], [0.66, 3.25, 24.99], [2.49, 5.64, 25.14], [2.56, 5.68, 22.35], [0.75, 3.31, 21.96], [-4.1, 6.62, 30.76], [-2.26, 9.02, 31.05], [-2.26, 9.01, 28.03], [-4.09, 6.61, 27.94], [-4.08, 6.68, 25.08], [-2.22, 9.06, 25.01], [-2.33, 9.17, 21.98], [-4.05, 6.77, 22.23], [0.09, 7.31, 30.76], [-1.74, 4.9, 31.05], [-1.74, 4.9, 28.03], [0.09, 7.3, 27.94], [0.2, 7.48, 24.98], [-1.62, 5.04, 25.11], [-1.46, 5.33, 22.29], [0.49, 7.71, 22.0], [-8.8, 10.05, 30.76], [-6.97, 12.44, 31.05], [-6.97, 12.44, 28.03], [-8.8, 10.04, 27.94], [-8.78, 10.02, 25.07], [-7.02, 12.42, 25.05], [-7.13, 12.23, 22.08], [-8.96, 9.79, 22.12], [-4.62, 10.73, 30.76], [-6.45, 8.33, 31.05], [-6.45, 8.33, 28.03], [-4.62, 10.73, 27.94], [-4.63, 10.72, 25.11], [-6.44, 8.36, 24.99], [-6.17, 8.78, 21.85], [-4.39, 11.23, 22.34], [-9.32, 14.16, 30.76], [-11.15, 11.76, 31.05], [-11.15, 11.76, 28.03], [-9.32, 14.15, 27.94], [-9.45, 13.97, 24.98], [-11.26, 11.61, 25.13], [-7.82, 16.06, 22.34], [-9.73, 13.67, 21.9]], "relaxed_positions_A": [[-10.06, 15.8, 7.35], [-10.07, 18.12, 7.51], [-8.24, 14.58, 8.27], [-11.9, 12.21, 8.62], [-10.06, 15.9, 9.54], [-13.72, 13.57, 9.8], [-8.24, 15.2, 10.64], [-11.89, 12.92, 10.92], [-10.06, 16.61, 11.74], [-13.72, 14.21, 12.17], [-8.23, 15.35, 12.94], [-11.89, 12.82, 13.22], [-10.06, 15.97, 14.13], [-10.06, 18.24, 14.42], [-8.23, 14.6, 15.2], [-11.88, 12.2, 15.66], [-10.05, 15.87, 16.44], [-13.73, 13.57, 16.74], [-8.21, 15.21, 17.59], [-11.89, 12.98, 17.97], [-10.05, 16.62, 18.76], [-13.73, 14.2, 19.14], [-8.17, 15.57, 19.75], [-11.78, 13.02, 20.34], [-6.4, 11.0, 7.35], [-6.41, 13.33, 7.51], [-4.58, 9.78, 8.27], [-4.58, 12.21, 8.62], [-6.41, 11.1, 9.54], [-6.4, 13.57, 9.8], [-4.58, 10.41, 10.64], [-8.23, 8.12, 10.92], [-6.4, 11.82, 11.74], [-6.4, 14.21, 12.17], [-4.57, 10.55, 12.94], [-4.57, 12.82, 13.22], [-6.4, 11.17, 14.13], [-6.4, 13.44, 14.42], [-4.58, 9.8, 15.21], [-4.57, 12.21, 15.65], [-6.39, 11.07, 16.45], [-6.35, 13.59, 16.74], [-4.59, 10.44, 17.61], [-8.21, 8.15, 18.02], [-6.38, 11.81, 18.83], [-6.24, 14.25, 19.17], [-4.57, 10.47, 19.88], [-4.58, 12.79, 20.37], [-10.06, 11.0, 7.35], [-10.07, 13.33, 7.51], [-8.24, 9.78, 8.27], [-8.24, 12.21, 8.62], [-10.06, 11.1, 9.54], [-10.06, 13.57, 9.8], [-8.24, 10.41, 10.64], [-8.23, 12.92, 10.92], [-10.06, 11.82, 11.74], [-10.06, 14.21, 12.17], [-8.23, 10.55, 12.94], [-8.23, 12.82, 13.22], [-10.06, 11.17, 14.13], [-10.06, 13.44, 14.42], [-8.23, 9.8, 15.19], [-8.21, 12.2, 15.62], [-10.05, 11.07, 16.43], [-10.07, 13.59, 16.72], [-8.21, 10.44, 17.58], [-8.19, 12.89, 17.8], [-10.02, 11.85, 18.73], [-10.08, 14.27, 19.09], [-8.18, 10.85, 19.81], [-8.17, 13.2, 20.03], [-2.75, 6.2, 7.35], [-2.75, 8.53, 7.51], [-0.92, 4.98, 8.27], [-0.92, 7.41, 8.62], [-2.75, 6.3, 9.54], [-2.75, 8.77, 9.8], [-0.92, 5.61, 10.64], [-0.91, 8.12, 10.92], [-2.74, 7.02, 11.74], [-2.74, 9.42, 12.17], [-0.91, 5.75, 12.94], [-0.91, 8.02, 13.22], [-2.74, 6.37, 14.13], [-2.74, 8.64, 14.42], [-0.92, 4.99, 15.18], [-0.93, 7.39, 15.62], [-2.76, 6.25, 16.42], [-2.77, 8.77, 16.7], [-0.91, 5.59, 17.53], [-0.94, 8.12, 17.86], [-2.76, 6.94, 18.69], [-2.73, 9.37, 19.1], [-0.98, 5.75, 19.72], [-0.99, 7.97, 20.12], [-2.75, 11.0, 7.35], [-6.41, 8.53, 7.51], [-4.58, 4.98, 8.27], [-4.58, 7.41, 8.62], [-6.41, 6.3, 9.54], [-6.4, 8.77, 9.8], [-4.58, 5.61, 10.64], [-4.57, 8.12, 10.92], [-6.4, 7.02, 11.74], [-6.4, 9.42, 12.17], [-4.57, 5.75, 12.94], [-4.57, 8.02, 13.22], [-6.4, 6.37, 14.13], [-6.4, 8.64, 14.42], [-4.58, 5.0, 15.2], [-4.6, 7.4, 15.63], [-2.76, 11.07, 16.46], [-6.42, 8.78, 16.73], [-4.59, 5.62, 17.56], [-4.6, 8.13, 17.89], [-6.42, 6.96, 18.81], [-6.44, 9.39, 19.19], [-4.59, 5.74, 19.82], [-4.53, 8.05, 20.13], [0.91, 1.4, 7.35], [0.91, 3.73, 7.51], [-11.89, 14.58, 8.27], [-11.9, 17.01, 8.62], [0.91, 1.5, 9.54], [0.91, 3.97, 9.8], [-11.89, 15.2, 10.64], [-11.89, 17.72, 10.92], [0.92, 2.22, 11.74], [0.91, 4.62, 12.17], [-11.89, 15.35, 12.94], [-11.89, 17.62, 13.22], [0.91, 1.57, 14.13], [0.91, 3.84, 14.42], [-11.89, 14.59, 15.19], [-11.89, 17.0, 15.65], [0.91, 1.47, 16.42], [0.91, 3.95, 16.72], [-11.91, 15.26, 17.56], [-11.91, 17.74, 17.99], [0.88, 2.18, 18.77], [0.85, 4.56, 19.13], [-11.91, 15.48, 19.74], [-11.93, 17.7, 20.36], [0.91, 6.2, 7.35], [-2.75, 3.73, 7.51], [2.74, 4.98, 8.27], [-0.92, 2.61, 8.62], [0.91, 6.3, 9.54], [-2.75, 3.97, 9.8], [2.74, 5.61, 10.64], [-0.91, 3.32, 10.92], [0.92, 7.02, 11.74], [-2.74, 4.62, 12.17], [-0.91, 0.95, 12.94], [-0.91, 3.22, 13.22], [0.91, 6.37, 14.13], [-2.74, 3.84, 14.42], [2.75, 4.99, 15.19], [-0.92, 2.6, 15.64], [0.91, 6.25, 16.41], [-2.75, 3.96, 16.7], [2.75, 5.6, 17.55], [-0.94, 3.33, 17.97], [0.89, 6.93, 18.7], [-2.81, 4.55, 19.08], [-0.97, 0.99, 19.73], [-1.09, 3.2, 20.34], [-13.49, 13.47, 30.81], [-11.66, 15.86, 31.1], [-11.66, 15.86, 28.08], [-13.49, 13.46, 27.99], [-13.56, 13.35, 25.08], [-11.72, 15.77, 25.18], [-11.85, 15.55, 22.37], [-10.01, 17.92, 22.0], [0.62, 3.19, 30.81], [2.45, 5.58, 31.1], [2.45, 5.58, 28.08], [0.62, 3.18, 27.99], [0.66, 3.23, 25.07], [2.49, 5.62, 25.17], [2.58, 5.62, 22.35], [0.76, 3.27, 22.01], [-4.09, 6.61, 30.81], [-2.25, 9.01, 31.1], [-2.25, 9.01, 28.08], [-4.08, 6.61, 27.99], [-4.05, 6.7, 25.13], [-2.2, 9.07, 25.05], [-2.38, 9.1, 21.94], [-4.06, 6.72, 22.25], [0.1, 7.3, 30.81], [-1.73, 4.9, 31.1], [-1.73, 4.89, 28.08], [0.1, 7.29, 27.99], [0.2, 7.45, 25.05], [-1.63, 5.02, 25.15], [-1.45, 5.33, 22.31], [0.53, 7.69, 22.03], [-8.79, 10.04, 30.81], [-6.96, 12.44, 31.1], [-6.96, 12.43, 28.08], [-8.79, 10.03, 27.99], [-8.79, 9.98, 25.11], [-7.01, 12.39, 25.1], [-7.06, 12.25, 22.08], [-8.9, 9.8, 22.14], [-4.61, 10.72, 30.81], [-6.44, 8.32, 31.1], [-6.43, 8.32, 28.08], [-4.61, 10.72, 27.99], [-4.6, 10.73, 25.17], [-6.4, 8.37, 25.11], [-6.16, 8.73, 22.01], [-4.37, 11.19, 22.39], [-9.31, 14.15, 30.81], [-11.14, 11.75, 31.1], [-11.14, 11.75, 28.08], [-9.31, 14.15, 27.99], [-9.43, 13.95, 25.06], [-11.25, 11.59, 25.17], [-7.83, 15.92, 22.38], [-9.76, 13.56, 21.95]], "largest_force_eV_per_A": 0.017}, "notes_on_the_results": {"warnings": ["Co₂Si relaxed to a volume 6% under that of the measured structure from which it started."]}, "run_times": ["structure search with the learned potential PET-MAD and D3 (224 atoms): 470 s on 16 vCPUs (AMD EPYC).", "r²SCAN+rVV10 relaxation of a slab in our DFT code, 3 runs (56 to 224 atoms): 40 to 1,904 s each on 16 vCPUs (AMD EPYC, Intel Xeon).", "r²SCAN+rVV10 single point of a slab in our DFT code (224 atoms): 438 s on 60 vCPUs (AMD EPYC).", "r²SCAN+rVV10 single point of a slab in our DFT code, 2 runs (56 to 168 atoms): 21 to 363 s each on 16 vCPUs (AMD EPYC)."]}